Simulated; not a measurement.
{"formula": "ZnF2", "space_group": "P4_2/mnm", "property": "the elastic constants, and the bulk, shear and Young's moduli", "method": {"name": "small strains, starting from the crystal as relaxed in r²SCAN+rVV10", "program": "our DFT code", "run_in": "r²SCAN+rVV10", "as_run": ["Our DFT code strained the relaxed crystal, in r²SCAN+rVV10."], "in_general": "The cell is strained slightly along each independent direction, its atoms are relaxed, and the elastic constants are read from the stresses, in the ground state's own method and magnetic order. The moduli are Hill's means for a dense polycrystal at 0 K. They say how a perfect crystal gives at first, and nothing of when it yields or breaks. Our DFT code, VASP or ABINIT gives the forces and stresses, and our own scripts fit the constants to them. Outside our DFT code they also relax the atoms, and they correct VASP's stress for its cutoff."}, "notes": ["Our DFT code strained the relaxed crystal, in r²SCAN+rVV10."], "caution": "Some of these results are doubtful; see the notes after them.", "structure": {"cell": {"a": 4.681, "c": 3.122}, "sites": [["Zn", "2a", 0, 0, 0], ["F", "4f", 0.3029, 0.3029, 0]], "relaxed_in": "r²SCAN+rVV10", "starting_structure": "a measured one from the Crystallography Open Database"}, "values": {"bulk_modulus_in_GPa": 120, "shear_modulus_in_GPa": 33, "Young's_modulus_in_GPa": 91}, "notes_on_the_results": {"notes": ["Elastic constants in GPa (atoms relaxed under strains of about 1%, x along a and y in the plane of a and b): C₁₁ = 129, C₁₂ = 114, C₁₃ = 101, C₃₃ = 210, C₄₄ = 38.5, C₆₆ = 89.2.", "A polycrystal, by Hill's mean: bulk modulus 120 GPa, shear modulus 33.0 GPa, Young's modulus 90.6 GPa, Poisson's ratio 0.37. The crystal is so anisotropic that the mean is only a rough guide, since Reuss's and Voigt's bounds put the shear modulus between 22.6 and 43.4 GPa."]}, "run_times": {"this_calculation": ["Our DFT code, r²SCAN+rVV10 relaxation in a fixed cell for the elastic constants, 2 runs (6 atoms, 250 k-points): 11 s (5 steps) and 35 s (8 steps) on 16 vCPUs.", "Our DFT code, r²SCAN+rVV10 relaxation in a fixed cell for the elastic constants, 3 runs (6 atoms, 250 k-points): from 5 s (1 step) to 37 s (4 steps) on 4 vCPUs (Intel Xeon), summing to 57 s.", "Together these used 16 vCPU-minutes."]}}